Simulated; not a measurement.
{"material": "amorphous Sn₅₇Si₂₉W₁₄ oxide", "nominal_atomic_percent": {"O": 68.15, "Si": 9.24, "Sn": 18.15, "W": 4.46}, "how_its_cells_were_made": "The learned potential PET-MAD-S 1.6 cooled 6 melts of about 100 atoms (starting temperature 3700 to 4400 K) at 82 to 96 K/ps, with its pressure corrected to DFT's, to 45% of their starting temperature, and then to 300 K in a few ps. VASP, in r²SCAN+rVV10 without spin, then relaxed each glass's atoms and volume at 0 K. Springs kept the hot anions from pairing. So fast a quench leaves more disorder than a real glass has, and the composition may really crystallise or unmix.", "cells": 6, "density": {"method": "The volume that VASP's r²SCAN+rVV10 gave after the learned potential's quench.", "known_error": "It was 4% from the measured density (root mean square) in 45 oxide glasses and dense films.", "g_per_cm3": 5.11}, "thermal_conductivity": {"method": "Calculated by the harmonic theory of Allen and Feldman, in r²SCAN+rVV10 without spin, by our plane-wave PAW DFT code. That relaxed each cell's atoms again at its volume, to 0.003 eV/Å, and found its force constants by perturbation theory, at 500 eV and Γ. They were interpolated to 4×4×4 wavevectors, with the long-ranged forces of the Born charges. A mode's diffusivity sums its couplings to the others by the heat flux, and we gave that sum's delta function a Gaussian's standard deviation of 1.2 meV, which is four spacings of the lower half of the modes. The modes have Bose–Einstein statistics, and the structure is frozen at every temperature. Anharmonicity, the long free paths of sound waves, any electrons' heat and a film's interfaces are left out.", "known_error": "It usually reads low, and it failed its check on films. For about 55 bulk oxide glasses at room temperature, it gave a median 0.8 of the measured value, and 0.65 to 1.1 for eight in ten. About a quarter of those were measured as diffusivities, which we multiplied by our own heat capacities. For 19 oxide and nitride films the median was 0.8 too, but that range was 0.5 to 1.6, and it predicted the changes between one laboratory's films no better than assuming none. In–Zn and In–Ga–Zn oxides read 0.45 to 0.75, and no oxide of Hf or Zr could be checked. Other temperatures are nearly unchecked, and the cold values can be much lower still, as Si₃N₄'s was at 100 K.", "numerical_tests": "In tests on three to fourteen oxide cells each, other k-points, a higher cutoff or HSE06 moved the value at 300 K by under 2%. Twice the atoms moved Al₂O₃'s by 2%, and SiO₂'s by −1 ± 8%. VASP's force constants, with our own sum, agreed within 3% in two cells.", "at_300_k_w_per_m_k": 0.562, "its_standard_error_over_the_cells": 0.02, "by_cell_at_300_k_w_per_m_k": {"1": 0.573, "2": 0.506, "3": 0.591, "4": 0.577, "5": 0.524, "6": 0.601}, "thermal_diffusivity_at_300_k_mm2_per_s": 0.272, "by_temperature_w_per_m_k": {"100 K": 0.33, "150 K": 0.425, "200 K": 0.487, "250 K": 0.53, "300 K": 0.562, "400 K": 0.604, "500 K": 0.628, "600 K": 0.644}}, "minimum_thermal_conductivity": {"method": "Cahill and Pohl's formula, for comparison, with the speeds of sound from Voigt's averages of VASP's r²SCAN+rVV10 elastic constants. For those a learned potential proposed how the ions follow a strain.", "known_error": "For about 75 oxides and nitrides, the value at 300 K was a median 1.0 times the measured one, and 0.7 to 1.6 for eight in ten. Such cells' Young's moduli average about a fifth under the measured ones, so the speeds are probably a tenth low.", "longitudinal_and_transverse_speeds_km_per_s": [4.42, 2.51], "at_300_k_w_per_m_k": 0.83, "at_high_temperature_w_per_m_k": 0.9}, "thermodynamics": {"method": "Our harmonic sums over the same r²SCAN+rVV10 modes of our DFT code, at constant volume.", "known_error": "They weren't checked against measurements. They leave out anharmonicity, expansion, the glass transition and the configurational entropy.", "heat_capacity_j_per_g_k": {"100 K": 0.171, "150 K": 0.251, "200 K": 0.315, "250 K": 0.365, "300 K": 0.404, "400 K": 0.458, "500 K": 0.492, "600 K": 0.514}, "vibrational_entropy_at_300_k_j_per_k_and_mole_of_atoms": 18.8, "zero_point_energy_mev_per_atom": 79.7}, "vibrations": {"method": "Our sums over the same harmonic r²SCAN+rVV10 modes and Allen–Feldman diffusivities of our DFT code, with the cells pooled. A participation ratio is 1 where all atoms share a mode's energy equally.", "known_error": "They weren't checked against measurements. In four cells of various glasses, VASP's wavenumbers agreed within about 5 cm⁻¹ (root mean square). So small a cell describes the lowest band poorly, and overstates a localised mode's participation ratio.", "columns": ["per cent of the modes", "their mean diffusivity in mm²/s", "per cent of the conductivity at 300 K", "their mean participation ratio at Γ", "per cent of the infrared intensity at Γ, by the Born charges of every cell"], "by_wavenumber_per_cm": {"0 to 100": [9.6, 0.536, 26.8, 0.25, 0.6], "100 to 200": [17.2, 0.366, 31.7, 0.35, 4.2], "200 to 300": [14.9, 0.254, 17.7, 0.37, 7.5], "300 to 400": [12.3, 0.183, 9.3, 0.3, 9.8], "400 to 500": [11.4, 0.149, 6.2, 0.24, 8.6], "500 to 600": [8.7, 0.12, 3.2, 0.17, 10.0], "600 to 700": [6.4, 0.113, 1.8, 0.12, 9.5], "700 to 800": [4.9, 0.104, 1.0, 0.09, 10.9], "800 to 900": [5.0, 0.155, 1.2, 0.1, 15.1], "900 to 1000": [4.5, 0.106, 0.6, 0.08, 9.8], "1000 to 1100": [3.8, 0.128, 0.4, 0.08, 9.9], "1100 to 1200": [1.3, 0.082, 0.1, 0.04, 3.9]}}, "dielectric_response": {"method": "Perturbation theory in r²SCAN+rVV10 by our DFT code, on a shifted 2×2×2 mesh, with the ions' part from the harmonic modes at Γ. One soft mode can dominate that part in a cell, so these are medians over every cell.", "known_error": "These weren't themselves checked against measurements. In 356 oxide cells both constants were a median 2% above those of a method in VASP, whose static constant erred by about 25% against measured oxides. That one was 1.6 to 1.8 times too high for five of nine films with much La or Zr, and only 0.4 to 0.6 of the four highest measured constants, those of Nb₂O₅, SrTa₂O₆, LaLuO₃ and a bismuth borate.", "electronic_dielectric_constant": 3.4, "static_dielectric_constant": 9.71, "mean_born_charges_e": {"O": -1.88, "Si": 3.51, "Sn": 4.03, "W": 5.2}}, "run_times": ["r²SCAN+rVV10 relaxation, perturbation theory with a field and Allen–Feldman sums in our DFT code, 6 runs (97 to 101 atoms): 542 to 725 s each on 16 vCPUs (AMD EPYC)."]}